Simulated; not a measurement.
{"formula": "CeCdBr6", "space_group": "C2/m", "property": "band gap", "method": {"name": "HSE06, without phonons or spin–orbit coupling, but for the values that name the coupling", "program": "dft", "known_error": "In our three tests on gaps that end in an empty f level, HSE06 without spin–orbit coupling lay 0 to 1.1 eV above the measured optical gap."}, "notes": ["HSE06's band edges were sought on its k-mesh, at points where the ground state's bands lie at or near their edges, and where its own levels pointed to a narrower gap. So a place that symmetry doesn't fix is usually taken from those bands, and is only rough.", "The change that spin–orbit coupling makes to the gap is from HSE06 made self-consistent with it.", "Coordinates of k are in the reciprocal axes of the conventional cell.", "The remaining notes are on the crystal's structure and ground state.", "r²SCAN leaves the 4f electron of trivalent Ce at the Fermi level, which can make an insulator a metal. A partly filled 4f shell has several states in r²SCAN, and a calculation can end in one that is up to 0.1 eV per atom above the lowest."], "caution": "The crystal's structure or ground state is in some doubt; see the notes after the results.", "structure": {"cell": {"a": 6.841, "b": 11.695, "c": 6.841, "beta": 109.22}, "sites": [["Ce", "2a", 0, 0, 0], ["Cd", "2d", 0, 0.5, 0.5], ["Br", "4i", 0.2467, 0, 0.7537], ["Br", "8j", 0.245, 0.3335, 0.7449]], "relaxed_in": "r²SCAN+rVV10", "starting_structure": "a calculated one from the Alexandria database"}, "values": {"band_gap_eV": 2.3, "gap_type": "indirect, but nearly direct", "valence_top_at": "near k = (0.37, 1, −0.39)", "conduction_bottom_at": "zone-boundary point k = (0, 1, 0)", "least_direct_gap_eV": 2.31, "least_direct_gap_at": "zone-boundary point k = (0, 1, 0)", "band_gap_with_spin_orbit_eV": 2.1, "conduction_bottom_with_spin_orbit_at": "near k = (0, 0, 0.33)", "least_direct_gap_with_spin_orbit_eV": 2.12}, "ground_state": {"method": "r²SCAN+rVV10", "program": "dft", "energy_above_hull_meV_per_atom": 49, "band_gap_eV": 1.21, "magnetic_order": "none"}, "notes_on_the_results": {"notes": ["The remaining notes are on the crystal's structure and ground state.", "Its Ce comes out tetravalent, with no moment, which is doubtful in a compound without N, O, F or Cl: in our tests Ce was trivalent in all 30 such compounds that had a gap and a measured structure, though most of their formulas ask for that. So the real crystal, if it exists, may have moments on Ce, and then a narrower gap or none, whatever the method's usual error."]}, "run_times": {"this_property": ["HSE06 single point with band energies, 2 runs (8 atoms, bands at 8 k-points): 36 s (3×3×3 k-mesh) and 3.1 min (63 k-points) on 16 vCPUs.", "r²SCAN+SOC single point with band energies (8 atoms, 3×3×3 k-mesh, with a search for the band edges over many further k-points): 8 s on 16 vCPUs (Intel Xeon).", "HSE06+SOC single point with band energies (8 atoms, 3×3×3 k-mesh, bands at 3 k-points): 4.9 min on 16 vCPUs (Intel Xeon).", "r²SCAN single point, 2 runs (8 atoms): 6 s (32 k-points) and 14 s (180 k-points) on 4 vCPUs (Intel Xeon).", "r²SCAN single point with band energies, 2 runs (8 atoms, 32 k-points): 15 s (bands at 40 k-points) and 16 s (bands at 69 k-points) on 4 vCPUs (Intel Xeon).", "Together these used 2.4 vCPU-hours."]}}